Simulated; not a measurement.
{"formula": "Rb3Mg2PaSe6", "space_group": "C2/m", "property": "effective masses", "method": {"name": "r²SCAN+rVV10 without spin–orbit coupling or phonons, as the bare bands' conductivity masses, averaged over each edge's carriers at 300 K", "program": "The DFT code and BoltzTraP2 26.3.1"}, "notes": ["A carrier's mass is the harmonic mean over directions.", "The distance to the next band is the least at one k-point, among the states within 0.1 eV of the edge.", "A density-of-states mass gives the effective density of states at 300 K, and can lie under the conductivity mass where a band isn't parabolic.", "Values are capped at 50 mₑ. A heavier mass is only rough, and the interpolation's noise can make it far too light.", "In reality an actinide's 5f bands are much changed by spin–orbit coupling and by correlation, which are left out, so the figures for any edge that is made of them are only a rough guide.", "Coordinates of k are in the reciprocal axes of the conventional cell.", "The remaining notes are on the crystal's structure and ground state.", "Few compounds of Pa have been made, so a missing competing phase is likelier than usual.", "The gap in r²SCAN+rVV10 is typically 20 to 30% too narrow, by our tests.", "With spin–orbit coupling a gap in r²SCAN+rVV10 is usually too narrow, so it needn't be nearer the real one than the gap without."], "caution": "Some of these results are doubtful; see the notes after them.", "values": {"electron_mass_mₑ": "over 50", "electron_masses_by_direction_mₑ": {"at 6° from c": "over 50", "across that direction": "over 50"}, "electron_density_of_states_mass_mₑ": 27, "effective_density_of_conduction_states_at_300_K_per_cm3": 3.4e+21, "conduction_bottom_at": "zone-boundary point k = (0, 1, 0.5)", "distance_to_the_next_conduction_band_eV": 0.17, "hole_mass_mₑ": 1.3, "hole_masses_by_direction_mₑ": {"along a": 0.91, "along b": 0.94, "normal to the ab plane": 7.8}, "hole_density_of_states_mass_mₑ": 2.5, "effective_density_of_valence_states_at_300_K_per_cm3": 1e+20, "valence_top_at": "near k = (0.65, 0, −0.1)", "distance_to_the_next_valence_band_eV": 0.17}, "structure": {"cell": {"a": 7.054, "b": 12.225, "c": 8.234, "beta": 106.54}, "sites": [["Rb", "2a", 0, 0, 0], ["Rb", "4g", 0, 0.3309, 0], ["Mg", "4h", 0, 0.1663, 0.5], ["Pa", "2d", 0, 0.5, 0.5], ["Se", "4i", 0.2316, 0, 0.6921], ["Se", "8j", 0.2301, 0.3337, 0.6908]], "relaxed_in": "r²SCAN+rVV10", "starting_structure": "a calculated one from the Alexandria database"}, "ground_state": {"method": "r²SCAN+rVV10", "program": "dft", "energy_above_hull_meV_per_atom": 5, "magnetic_order": "none"}, "notes_on_the_results": {"notes": ["The conduction band comes within 0.02 eV of its bottom at a point near k = (0.65, 0, −0.1) too.", "Electrons, whose edge lies at the zone-boundary point k = (0, 1, 0.5): 400 mₑ at 6° from c and 230 across that direction, with a harmonic mean of 270. Their band comes within 0.02 eV of that edge at a point near k = (0.65, 0, −0.1), where the gap counts as direct. Their density-of-states mass, with all bands and valleys, is 26.5 mₑ. At the edge's own wavevector, the next band lies 0.24 eV higher. Among the states within 0.1 eV of the edge, that vertical distance falls to about 0.17 eV.", "HSE06 puts a band edge in another valley, so the masses may differ from these."], "on_the_method": {"known_error": "We have no test on bands as narrow as its electrons', whose masses depend strongly on the functional, and whose real carriers often hop as small polarons."}}, "run_times": {"this_property": ["r²SCAN+rVV10 single point with band energies, 5 runs (12 atoms, 30 k-points): from 5 s (bands at 55 k-points) to 29 s (bands at 320 k-points) on 16 vCPUs, summing to 1.8 min.", "r²SCAN+rVV10 single point with band energies (12 atoms, 30 k-points, bands at 1 k-point): 11 s on 4 vCPUs (Intel Xeon).", "BoltzTraP2, band interpolation and Boltzmann transport (12 atoms, 10 bands, 563 irreducible k-points): 8 s on 4 vCPUs (Intel Xeon).", "Together these used 30 vCPU-minutes."]}}